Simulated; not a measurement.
{"formula": "C14H10CuN2O8", "space_group": "P-1", "property": "refractive index and optical absorption", "method": {"name": "r²SCAN+rVV10 by independent particles, moved to HSE06's gap, without excitons, local fields, phonons or spin–orbit coupling", "program": "dft", "known_error": "We have no test on magnets, and in our tests on 54 other crystals with direct gaps over 1.2 eV, it missed the refractive index measured below the gap by 3% on average."}, "notes": ["The onsets share the error of HSE06's gap. In our tests on nine magnetic oxides of copper, HSE06's gap was always wider than the measured one, by 1.4 eV on average.", "The remaining notes are on the crystal's structure and ground state.", "r²SCAN binds monovalent Cu in oxides too weakly against divalent Cu and the metal, by about 0.1 eV for each Cu atom in our test against measurement. So it makes Cu₂O unstable against CuO and Cu, though the real one is stable.", "Without a U, the gap in r²SCAN+rVV10 of a compound with moments on an open d shell can be several times too narrow.", "r²SCAN+rVV10 can choose the wrong magnetic order, or give one to a crystal that really has none."], "caution": "Some of these results are doubtful; see the notes after them.", "values": {"refractive_index_at_long_wavelengths": 1.8, "electronic_permittivity": 3.23, "refractive_index_at_589_nm": 1.84, "refractive_index_at_589_nm_by_polarisation": {"at 31° from a": 1.53, "at 11° from c": 1.85, "at 39° from b": 2.09}, "birefringence_at_long_wavelengths": 0.506, "birefringence_at_589_nm": 0.558, "abbe_number": 24, "onset_of_direct_absorption_at_1_per_μm_eV": 3.78, "onset_above_band_gap_eV": 0.75, "onset_of_direct_absorption_at_10_per_μm_eV": 4.84, "direct_absorption_at_589_nm_per_μm": 0, "efficiency_of_an_ideal_solar_cell_0.5_μm_thick_by_direct_absorption_percent": 0.7}, "structure": {"cell": {"a": 3.586, "b": 9.893, "c": 10.113, "alpha": 114.38, "beta": 99.92, "gamma": 95.54}, "sites": [["N", "2i", 0.0404, 0.365, 0.6662], ["H", "2i", 0.0022, 0.6208, 0.1275], ["H", "2i", 0.0828, 0.3429, 0.4574], ["H", "2i", 0.2092, 0.4728, 0.713], ["H", "2i", 0.3009, 0.9167, 0.6713], ["H", "2i", 0.3852, 0.878, 0.2341], ["Cu", "1a", 0, 0, 0], ["C", "2i", 0.0358, 0.7128, 0.4826], ["C", "2i", 0.0791, 0.6925, 0.2463], ["C", "2i", 0.2489, 0.8575, 0.5511], ["C", "2i", 0.2921, 0.837, 0.3093], ["C", "2i", 0.3414, 0.2803, 0.2024], ["C", "2i", 0.3843, 0.9225, 0.4647], ["C", "2i", 0.4661, 0.2575, 0.0567], ["O", "2i", 0.1182, 0.167, 0.1952], ["O", "2i", 0.3255, 0.6388, 0.9471], ["O", "2i", 0.3416, 0.1243, 0.9485], ["O", "2i", 0.461, 0.4013, 0.3151]], "relaxed_in": "r²SCAN+rVV10", "starting_structure": "a measured one from the Crystallography Open Database"}, "ground_state": {"method": "r²SCAN+rVV10", "program": "dft", "energy_above_hull_meV_per_atom": 193, "magnetic_order": "ferromagnetic", "kind_of_order_is_decided_in_this_method": false}, "notes_on_the_results": {"notes": ["Every transition is moved up by 1.61 eV, which makes the least direct gap 3.03 eV, as in HSE06. That is also its band gap.", "The transition across r²SCAN+rVV10's least direct gap, at Γ, is forbidden or nearly so: its Kane energy 2|p|²/m is under 0.01 eV. The first transition at that point whose mean Kane energy is 1 eV or more lies 1.85 eV higher.", "Direct absorption that is under 1 per μm, but can still matter in a thick piece, begins at the least direct gap of 3.03 eV.", "Some polarisation reaches 1 per μm at 3.16 eV, but from 3.19 to 3.75 eV none does, and only at 4.03 eV do they all. The first polarisation lies at 35° from b and the last at 10° from a, 81° apart. In between, the strongest absorption falls back to 0.00 per μm, at 3.38 eV.", "Up to 10 eV, the mean ε₂, smoothed by 0.1 eV, has 6 peaks, of which the lowest in energy and the most prominent are 0.43 at 4.0 eV, 3.1 at 5.0 eV, 6.0 at 5.6 eV and 2.8 at 6.9 eV.", "Sunlight (AM1.5G) offers 1.7 mA/cm² above the band gap of 3.03 eV, of which a film 500 nm thick on a mirror, with no reflection at its front, absorbs 0.3. With only the radiative loss of a perfect absorber with that gap, a film's efficiency would be 0.7%. That is as uncertain as the absorption near the edge.", "The shift exceeds the gap that it corrects, so the strength of the absorption near the edge is uncertain. Where that absorption is strong, the index is uncertain too, even at long wavelengths. In a magnet one shift for all transitions is crude, and those within an ion's own shell, which colour many such crystals, are missing. Local fields, which are strong in a molecule or a molecular ion, would lower the index most along its bonds, and can halve the birefringence, though they hardly changed a carbonate's.", "A weaker band lies below the main absorption, and the onset at 1 per μm may be either's.", "The remaining notes are on the crystal's structure and ground state.", "The magnetic order is undecided, since the lowest states are too close to rank with confidence."]}, "run_times": {"this_property": ["HSE06 single point with band energies (35 atoms, 20 k-points, bands at 4 k-points, spin-polarised): 33 s on 16 vCPUs (AMD EPYC).", "r²SCAN+rVV10 single point with independent-particle optics (35 atoms, 160 k-points, 153 bands, k·p interpolation between the k-points, spin-polarised): 1.8 min on 16 vCPUs (AMD EPYC).", "r²SCAN+rVV10 single point with independent-particle optics (35 atoms, 160 k-points, 1 k-point for the optics, 42 empty bands, spin-polarised): 76 s on 16 vCPUs (AMD EPYC).", "Together these used 57 vCPU-minutes."]}}